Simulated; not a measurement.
{"fragment": "H2", "formula": "H2", "face": "TiSi(210)", "about": "Part of a network of reactions for the thermal atomic layer deposition of TiSi on itself. The slab was cut from the crystal at rev-vdW-DF2's lattice (a = 6.520, b = 3.632, c = 4.994 Å), and is 8.2 Å thick, with its lowest 56% of atoms held and Si outermost. In rev-vdW-DF2 it had the lowest surface energy of 38 endings of 9 low-index faces that aren't polar, each in its smallest cell, at chemical potentials midway between those of the film's equilibria with its two neighbouring solids. In rev-vdW-DF2's tests of this slab with Cl, CO and an adatom, a finer k-mesh than the energies' moved an energy of adsorption by up to 0.005 eV (0.3%), a wider cell (where the site was the same) by 0.006 eV (0.4%), and more held layers by 0.03 eV (1.6%), where the percentages are of those energies' mean size.", "method": "Plane-wave PAW DFT. rev-vdW-DF2 made the structures and vibrations, from starts that learned potentials proposed, and r²SCAN+rVV10, optB88-vdW and RPBE are single points on those structures. optB88-vdW is close kin to rev-vdW-DF2, so their agreement shows little, and RPBE has no dispersion, so it binds large fragments too weakly. A star marks what is adsorbed. Each fragment is alone in its cell on a clean face, where a film that grows is crowded and rough. Energies are electronic, with no zero-point energy unless they say so. The slab is Ti32Si32, with its lowest 36 atoms held, in a cell of 0.97 nm² by 22.5 Å, with a dipole correction. Its k-mesh is 2×2 shifted for structures and 3×3 shifted for energies, which are extrapolated from a Gaussian smearing of 0.2 eV. Each energy had a search for lower electronic states. rev-vdW-DF2's also tested for a magnet, and the other methods have spin only where it found one. Free molecules and solids were relaxed in rev-vdW-DF2 too, in cells and meshes of their own, and each method has one cutoff for them and the slab. Atoms count as bonded within 1.22 times the sum of their covalent radii plus 0.1 Å, and hollows of different stacking aren't told apart. Wavenumbers are with the slab held still, so by the reduced mass the stretch of a bond to one of its atoms is too low, by up to about half where that atom is much the lighter.", "search": "The learned potential PET-MAD relaxed 40 starts, which were made by bringing the free molecule down onto the face, and as that could put its centre on the slab, 24 more that were docked. It then tried 16 changes to the lowest. Another learned potential relaxed 48 more starts. DFT relaxed 2 of the proposed structures.", "known_errors": ["Against 9 binding energies of H, O and small molecules on Ru, Rh and Ir, derived from measurements, the mean absolute error was 0.33 eV (29% of the mean size) in rev-vdW-DF2, 0.49 (43%) in r²SCAN+rVV10, 0.33 (29%) in optB88-vdW and 0.29 (25%) in RPBE. In rev-vdW-DF2, all of them were too strong. RPBE's error is mostly that of NH₃ and two alkanes, which it binds too weakly or not at all. In rev-vdW-DF2, 7 differences between them of over 0.2 eV (0.61 on average) were 25% off, and 100% had the right sign. So rev-vdW-DF2 missed our pass mark (0.2 eV and 25%, with differences under 50% off and 85% right in sign). Trends between faces are barely tested. No measured case had a halogen, a precursor or a large ligand, or was on Mo or a compound.", "A random 75 early fragments were searched again, about three times as hard and from another seed. In rev-vdW-DF2 that found a state over 0.1 eV lower (3% of a mean formation energy) in 6 of them, by at most 0.8 eV. The larger ones among them had had about 50 to 65 starts on PET-MAD, where later ones have 112."], "adsorption_energy_eV": {"reaction": "H2(g) → H2*", "rev-vdW-DF2": -0.38, "r²SCAN+rVV10": -0.42, "optB88-vdW": -0.36, "RPBE": -0.17, "range": "0.25 eV, 75% of their mean size (0.06 eV without RPBE)", "signs": "agree"}, "desorption": {"about": "Whole, by detailed balance with an ideal gas, assuming that every collision sticks with no barrier, on 15 sites a nm². It may react sooner. The adsorbate's atoms vibrate harmonically on a rigid slab, with imaginary modes and those under 50 cm⁻¹ raised to that, which understates the entropy of what is loosely bound.", "°C": [200, 300, 400], "rev-vdW-DF2_zero_point_change_on_adsorbing_eV": 0.13, "free_energy_of_adsorption_at_10_Pa_eV": {"rev-vdW-DF2": [0.62, 0.81, 1.01], "r²SCAN+rVV10": [0.58, 0.78, 0.97], "optB88-vdW": [0.64, 0.84, 1.03], "RPBE": [0.83, 1.03, 1.22]}, "log10_rate_constant_per_s": {"rev-vdW-DF2": [11.3, 11.9, 12.2], "r²SCAN+rVV10": [11.0, 11.5, 12.0], "optB88-vdW": [11.6, 12.1, 12.4], "RPBE": [13.6, 13.8, 13.8], "range": [2.6, 2.3, 1.8], "range_without_RPBE": [0.6, 0.6, 0.4]}}, "in_rev-vdW-DF2": {"bonded": "H to 1 Ti (×2)", "bonds_to_the_slab_Å": {"H1–Ti(s)": [2.03], "H2–Ti(s)": [2.03]}, "own_bonds_Å": {"H1–H2": 0.8}, "bader_charge_e": -0.08, "bader_charges_e": {"H1": -0.04, "H2": -0.04}, "work_function_eV": {"clean": 4.59, "with_it": 4.45}, "d_band_centre_of_the_bonded_atoms_when_clean_eV": 0.99, "largest_move_of_a_slab_atom_Å": 0.05, "wavenumbers_cm-1": "235 330 412 687 1198 3514", "poses_and_their_eV_above_it_on_the_structures_mesh": [["H to 1 Ti (×2)", 0.0], ["H to 1 Ti (×2)", 0.21]], "structure_Å": "H1 0.00 0.00 1.61; H2 0.57 0.56 1.63; Ti(s) 0.43 0.21 -0.37"}, "run_times": ["a search for a fragment's poses with the learned potential PET-MAD (66 atoms): 239 s on 16 vCPUs (Intel Xeon).", "relaxations with a learned potential, and not DFT (66 atoms): 5 s on one shared H100.", "rev-vdW-DF2 relaxation of a slab, 3 runs (64 to 66 atoms): 47 to 52 s each on 16 vCPUs (AMD EPYC, Intel Xeon).", "rev-vdW-DF2 single point on a slab, with a search for lower electronic states, 3 runs (64 to 66 atoms): 15 to 281 s each on 16 vCPUs (AMD EPYC, Intel Xeon).", "r²SCAN+rVV10 single point on a slab, with a search for lower electronic states, 2 runs (64 to 66 atoms): 134 to 273 s each on 16 vCPUs (AMD EPYC, Intel Xeon).", "optB88-vdW single point on a slab, with a search for lower electronic states, 2 runs (64 to 66 atoms): 25 to 37 s each on 16 vCPUs (AMD EPYC, Intel Xeon).", "RPBE single point on a slab, with a search for lower electronic states, 2 runs (64 to 66 atoms): 34 to 58 s each on 16 vCPUs (Intel Xeon).", "rev-vdW-DF2 force constants of an adsorbate by finite differences in the DFT code (66 atoms): 102 s on 16 vCPUs (AMD EPYC)."]}